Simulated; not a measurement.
{"formula": "Li2AgNbS4", "space_group": "Pmn2_1", "property": "spin–orbit splittings at the band edges", "method": {"name": "r²SCAN with spin–orbit coupling", "program": "dft", "known_error": "In our tests on 11 semiconductors with no atom heavier than tellurium, r²SCAN's split-off energies were typically 5% under the measured ones (in Carrier and Wei, arXiv:cond-mat/0403409), while its gaps are usually too narrow, and its spin splittings have had only one test against measurement (Sakano et al., arXiv:1205.3005)."}, "notes": ["The bands, and so the gap, were made self-consistent with spin–orbit coupling, with no atom moved.", "Coordinates of k are in the reciprocal axes of the conventional cell.", "The remaining notes are on the crystal's structure and ground state.", "r²SCAN puts Cu's and Ag's filled d levels too high, so such a compound's gap is typically 0.6 to 1.1 eV too narrow, and can close."], "values": {"r²SCAN_gap_without_the_coupling_eV": 2.19, "r²SCAN_gap_with_the_coupling_eV": 2.18, "valence_top_at": "near k = (0.08, 0.5, 0)", "conduction_bottom_at": "near k = (0, 0.5, 0.33)", "valence_spin_splitting_meV": 17, "valence_spin_splitting_coefficient_α_eV_Å": 0.13, "conduction_spin_splitting_meV": 0}, "structure": {"cell": {"a": 7.933, "b": 6.874, "c": 6.541}, "sites": [["Li", "4b", 0.2475, 0.1679, 0], ["Ag", "2a", 0, 0.3485, 0.4939], ["Nb", "2a", 0, 0.6744, 0.0022], ["S", "2a", 0, 0.3559, 0.1061], ["S", "2a", 0, 0.6897, 0.6538], ["S", "4b", 0.2358, 0.8288, 0.1226]], "relaxed_in": "r²SCAN", "starting_structure": "a calculated one from the Alexandria database"}, "ground_state": {"method": "r²SCAN", "program": "dft", "energy_above_hull_meV_per_atom": 9, "magnetic_order": "none"}, "notes_on_the_results": {"notes": ["Without the coupling, neither edge is a threefold level that lies clear of the other bands, so no split-off energy is given.", "Spins at the valence edge: the band's two branches lie 17 meV apart. The edge lies 0.066 Å⁻¹ from the zone-boundary point k = (0, 0.5, 0), where time reversal makes them meet, and 3.0 meV higher than the band there. Near that point they part by 2αk, with a linear coefficient α of 0.13 eV Å along [1 0 0] and next to nothing across it. The spins keep mostly to one axis, along [0 1 0]. Their component along it makes up 100% of their squared length, with each direction of k weighted by its splitting squared. Rashba's pattern makes up 51% of the spins' squared length, with the same weights.", "Spins at the conduction edge: the band's two branches lie within 1 meV of each other. The edge lies 0.160 Å⁻¹ from the zone-boundary point k = (0, 0.5, 0.5), where time reversal makes them meet, and 32 meV lower than the band there. That is more than the splitting, so the edge has been moved by something else, and no linear coefficient describes it."]}, "run_times": {"this_property": ["r²SCAN+SOC single point with band energies (16 atoms, 36 k-points, with a search for the band edges over many further k-points): 58 s on 16 vCPUs (AMD EPYC)."]}}